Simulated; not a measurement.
{"formula": "V5Al4", "space_group": "I4/mmm", "property": "magnetic ground state among collinear orders", "method": {"name": "r²SCAN", "program": "dft", "known_error": "On metals of V to Ni other than oxides and halides in our tests, it told rightly whether a magnet has a net moment or is an antiferromagnet in 82 of 96, made strong magnets' net moments 14% too large on average, and gave moments to 13 of 22 that have no magnetic order. Its competing phases and elements may have used any of our builds. Put on one zero, their energies agreed within 0.13 meV per atom in nine of ten, but about one magnetic run in fifty ended in another state."}, "notes": ["The moments are spins alone, and a site's is that within a sphere whose radius is about 0.4 of its atom's shortest bond.", "A label such as V1 counts that element's sites, in the structure's order.", "Plain r²SCAN's moments in the antiferromagnetic metals that we tested were about right where the measured ones are large, but 1 to 2 μB too high where those are about 2 μB or less. Plain r²SCAN also gives moments, small or large, to many metals that have no magnetic order."], "caution": "Some of these results are doubtful; see the notes after them.", "structure": {"cell": {"a": 8.705, "c": 3.373}, "sites": [["V", "2a", 0, 0, 0], ["V", "8h", 0.3288, 0.3288, 0], ["Al", "8i", 0.3223, 0, 0]], "relaxed_in": "r²SCAN", "starting_structure": "a calculated one from the Alexandria database"}, "values": {"magnetic_order": "antiferromagnetic", "kind_of_order_is_decided_in_this_method": true, "net_moment_μB_per_formula_unit": 0.0, "site_moments_μB": {"V1": [0.52, -0.52], "V2": [0.93, -0.93, 0.11, -0.11]}, "list_of_orders": [{"order": "the ground state's order (spins opposed in all of the V2–V2 pairs at 2.56 Å)", "energy_meV_per_magnetic_atom": -4.7}, {"order": "no moments", "energy_meV_per_magnetic_atom": 0}]}, "ground_state": {"method": "r²SCAN", "program": "dft", "energy_above_hull_meV_per_atom": 126}, "notes_on_the_results": {"notes": ["By their coarse meshes of k-points, the list's energies can be several meV off.", "Spins are opposed in all of the V2–V2 pairs at 2.57 Å and in all of the V1–V2 pairs at 2.70 Å. The spins form alternating (110) layers, 1.9 to 2.1 Å apart. Only some starts reach its moments, and DFT often gives such a metal moments that the real one lacks, so this one's may not be real.", "This is the lowest state found from seven collinear starts. The list's distances and energies, per magnetic atom, are from rougher runs with fewer k-points, on the structure relaxed from parallel spins. With the two compared states relaxed and with the full k-points, this state lies 6.8 meV per magnetic atom below the state without moments. The atoms that count as magnetic here are 3/5 of the V.", "In its magnetic order, a distortion strains the crystal by up to 0.3%, which is averaged out in the structure that is given."]}}